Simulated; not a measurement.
{"formula": "Y6BiSe5", "space_group": "C2/m", "property": "Bader charges", "method": {"name": "r²SCAN+rVV10, with Bader's analysis of the density", "program": "our DFT code", "known_error": "In our tests on over 100 crystals, our DFT code's and VASP's mean charges of an element differed by 0.01 e in the median, and by about 0.3 e at most, in perchlorates, where our DFT code's match a calculation with all the electrons."}, "notes": ["Sites are numbered by element in the order of the structure's list, and are given only where an element's atoms differ by 0.05 e or more.", "A Bader charge is not an oxidation state: in a salt it's usually smaller, and in an alloy it also counts how the atoms share the space.", "Our own script averages the atoms' charges, and gives any maximum of the density on a bond between two like atoms of a non-metal or metalloid to those atoms.", "Electrons between the atoms, as in an electride, count as an atom's unless the density has a maximum there.", "The values leave out spin–orbit coupling."], "values": {"mean_charges_e": {"Y": 1.69, "Bi": -1.76, "Se": -1.67}, "charges_of_unlike_sites_e": {"Se1": -1.73, "Se2": -1.6, "Se3": -1.71}, "mean_basin_volumes_Å3": {"Y": 16.4, "Bi": 40.6, "Se": 32.0}}, "structure": {"cell": {"a": 7.136, "b": 12.372, "c": 7.174, "beta": 109.49}, "sites": [["Y", "4i", 0.2608, 0, 0.7395], ["Y", "8j", 0.2379, 0.3273, 0.7338], ["Bi", "2a", 0, 0, 0], ["Se", "2d", 0, 0.5, 0.5], ["Se", "4g", 0, 0.332, 0], ["Se", "4h", 0, 0.1603, 0.5]], "relaxed_in": "r²SCAN+rVV10", "starting_structure": "a calculated one from the Alexandria database"}, "ground_state": {"method": "r²SCAN+rVV10", "program": "our DFT code", "energy_above_hull_meV_per_atom": 17, "magnetic_order": "none"}, "run_times": {"this_property": ["Our DFT code, r²SCAN+rVV10 single point with Bader charges (12 atoms, 288 k-points): 21 s on 16 vCPUs (AMD EPYC)."]}}